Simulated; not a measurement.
{"formula": "ScCu4Ga", "space_group": "F-43m", "property": "plasma frequency and Fermi velocity", "method": {"name": "r²SCAN", "program": "The DFT code and BoltzTraP2 26.3.1", "known_error": "In our tests on 28 metals, its plasma frequencies missed the measured ones by 13% in the median and were mostly too high, most of all in the magnets Fe and FeSn, at 1.7 and 2.6 times the measured."}, "notes": ["BoltzTraP2 interpolated the bands from 220 irreducible k-points. The sums over the Fermi surface are at 300 K, without spin–orbit coupling. The plasma frequency is Drude's, unscreened. All electrons are taken to have one mean free path λ, which isn't calculated. Correlations that make electrons heavier are left out."], "caution": "Some of these results are doubtful; see the notes after them.", "values": {"plasma_frequency_eV": 1.14, "rms_fermi_velocity_1e5_m_per_s": 3.39, "resistivity_times_mean_free_path_1e-16_ohm_m2": 159}, "structure": {"cell": {"a": 6.88}, "sites": [["Sc", "4a", 0, 0, 0], ["Cu", "16e", 0.6248, 0.6248, 0.6248], ["Ga", "4c", 0.25, 0.25, 0.25]], "relaxed_in": "r²SCAN", "starting_structure": "a calculated one from the Alexandria database"}, "ground_state": {"method": "r²SCAN", "program": "dft", "energy_above_hull_meV_per_atom": 0, "magnetic_order": "none"}, "notes_on_the_results": {"notes": ["On their own k-mesh, these sums have 0.059 states per eV and atom at the Fermi level.", "In this method it has few carriers, whose number rests on a slight overlap of the bands, so these figures are only rough."]}, "run_times": {"this_property": ["r²SCAN single point with band energies, 5 runs (6 atoms, 8×8×8 k-mesh): from 10 s (bands at 45 k-points) to 28 s (bands at 320 k-points) on 4 vCPUs (AMD EPYC), summing to 95 s.", "BoltzTraP2, band interpolation and Boltzmann transport, 3 runs (6 atoms, 3 bands): from 4 s (104 irreducible k-points) to 5 s (220 irreducible k-points) on 4 vCPUs (Intel Xeon), summing to 14 s.", "Together these used 7.3 vCPU-minutes."]}}